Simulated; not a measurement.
{"film": "amorphous In–Ga–Zn oxide (In:Ga:Zn = 1:1:2)", "defect": "an oxygen vacancy", "method": "Plane-wave PAW DFT in VASP 6.6.1, with the potentials In_d, Ga_d_GW, Zn, O and H, at 450 eV, in a periodic amorphous cell of about 72 metal atoms, made self-consistent at the one k-point (¼, ¼, ¼). Each run begins with a rough one in PBEsol, which in a charged cell gives a BRMIX warning, as it starts from neutral atoms. Every run is a single point at a structure that r²SCAN relaxed in our DFT code, in a cell that a learned potential had quenched. A defect's structure is a minimum from a search about one site. It needn't be the lowest there, nor its charge the stable one. The cell has one defect for about 100 O, and a uniform background cancels any charge. Its O are matched to the perfect film's by the least movement, which also names any vacant site, and a distance from the defect is from the nearest of that site and its H. The O K edge is the absorption of X-rays by one O's 1s electron, in the dipole approximation, as the mean of three polarisations. The cell is made self-consistent, without spin, with a whole 1s electron or half of one taken from that O and from the cell, in the meta-GGA r²SCAN or LAK. With that density held, the empty levels are found at four special k-points. A line's energy is its level, plus the cost in total energy of the whole hole in the same functional, plus one constant for each method, which puts crystalline ZnO's highest peak at 537.6 eV, the median of seven published spectra, which span 1.1 eV. Lines are Gaussians, 1 eV wide at half height, and there are no vibrations or excitations of a second electron. Everything is for 528 to 548 eV. The edge is where the cross-section first reaches 0.25 Mb, the mean energy is weighted by it, and a peak is a maximum that stands out by 3% of the highest. An initial-state shift is the depth of r²SCAN's 1s level with no hole, less the mean in the perfect cell. For that, the levels of the half of the atoms that lie furthest from the defect are aligned with the perfect cell's. The O is the hydroxyl's, or at a vacancy the one within 4 Å whose level the vacancy changes most, up or down. It's compared with the O at the same site of the perfect film. A film's spectrum would be the mean over all its O. The initial-state shifts aren't corrected for the charged defect's periodic images or background. In, Ga and Zn count as bonded to O within 2.65, 2.35 and 2.5 Å, and to H within 2.45, 2.2 and 2.25, and H to O within 1.3.", "film's_making": "The film is modelled by 8 cubic, periodic and stoichiometric cells of 162 atoms, with no surface and no hydrogen of their own. A learned potential cooled each from a melt, at 30 K/ps from 1,900 to 700 K, at no pressure. Most compositions were cooled more slowly, but those like this one then tend to crystallise. r²SCAN relaxed the cells to zero pressure, though a cube keeps a shear stress of about 1 GPa, and aged them: it put a vacancy (neutral, and +2) or a proton at each O, or a hydride beside each metal atom, relaxed, undid that and relaxed again, and kept any form that was over 0.04 eV lower with no O–O or metal–metal bond. A wider search can still find lower ones. A sputtered or ALD film isn't made so, and its structure may differ.", "known_errors": "At three sites in r²SCAN with a whole hole, a 3×3×3 mesh in place of the four k-points changed the cross-section by 1% on average, and moved the edge and peaks by at most 0.1 eV, though a faint peak can come or go. No larger cell was tried, and no second code has repeated a spectrum.", "lab_check": "Six measured peaks of crystalline β-Ga₂O₃, In₂O₃ and Mg(OH)₂ were compared with our nearest ones. On the scale that we had fixed beforehand, from the highest peaks of ZnO and MgO, r²SCAN's with a whole hole were 1.0 eV off on average, or 30% of the peaks' spacing, which misses our bar of 15%. That matched different peaks of MgO, so after seeing the spectra we set the scale here on ZnO alone. On it the miss is 0.5 eV (15%) with a whole hole in either functional, which is no fresh test. Half a hole does as well on the oxides, but gives no separate first peak in the hydroxide. The heights weren't checked, and we found no measured spectrum of a film like these or of a defect.", "series": "O K edges: oxygen vacancies in amorphous In–Ga–Zn oxide (In:Ga:Zn = 1:1:2)", "cell": {"name": "cell 5, site 81", "atoms_with_no_defect": "In18 Ga18 Zn36 O90", "side_Å": 12.83, "film's_density_g/cm³": 5.67}, "charge": "+2", "metals_about_the_vacant_site_in_the_perfect_film": "Zn4", "atoms_within_4_Å_of_the_defect_or_described_below,_by_their_numbers_in_this_cell,_xyz_in_Å": "the vacant site: 0.00 0.00 0.00; Zn 42: 1.65 -0.14 0.88; O 148: 1.57 -0.16 -1.31; Zn 38: -1.12 1.03 1.64; Zn 53: 0.06 -0.12 -2.37; O 150: 0.56 0.16 2.49; O 156: -2.56 0.19 0.60; O 157: -0.74 -1.82 -1.81; Zn 36: 0.31 -2.66 -0.20; Zn 37: -2.43 -1.09 -1.03; O 99: 2.09 -1.96 0.62; O 98: -0.37 -2.35 1.72; O 76: 2.47 1.59 0.59; O 80: -0.57 2.82 1.58; Ga 19: -0.79 -1.16 3.14; In 10: 1.22 3.31 0.58; O 84: 0.64 3.26 -1.40; O 83: -0.89 1.16 -3.35; In 11: 3.06 1.30 -1.54; O 93: -1.96 0.31 3.29; In 14: 3.13 -2.03 -1.25", "O": "atom 150", "is": "the most changed O within 4 Å", "neighbours_(and_how_many_O_each_metal_has)": "Zn at 1.97 Å (4 O), Zn at 1.97 Å (4 O), Ga at 2.00 Å (5 O), Zn at 2.08 Å (4 O)", "from_the_defect_Å": 2.56, "in_the_perfect_film": "Ga at 1.84 Å (4 O), Zn at 1.91 Å (4 O), Zn at 1.93 Å (4 O)", "moved_from_there_Å": 0.75, "initial-state_shift_in_r²SCAN_eV": 0.44, "of_which_the_change_from_the_perfect_film_eV": 0.68, "absorption_in_the_perfect_film": {"cross-section_in_Mb_at_every_0.5_eV_from_528_eV": {"r²SCAN, whole hole": "0.00 0.00 0.00 0.00 0.00 0.01 0.03 0.10 0.22 0.35 0.47 0.61 0.77 0.83 0.84 0.90 0.97 1.01 0.99 0.94 0.92 0.80 0.70 0.65 0.59 0.53 0.48 0.43 0.40 0.38 0.38 0.36 0.33 0.30 0.29 0.29 0.30 0.32 0.33 0.33 0.33", "r²SCAN, half a hole": "0.00 0.00 0.00 0.00 0.01 0.03 0.08 0.16 0.24 0.32 0.40 0.53 0.67 0.76 0.79 0.82 0.93 1.03 1.00 1.08 1.18 1.09 1.01 0.94 0.83 0.76 0.67 0.59 0.53 0.51 0.50 0.45 0.39 0.36 0.35 0.35 0.37 0.37 0.37 0.36 0.37", "LAK, whole hole": "0.00 0.00 0.00 0.00 0.00 0.01 0.04 0.11 0.24 0.37 0.51 0.63 0.75 0.80 0.82 0.88 0.96 1.00 0.93 0.88 0.86 0.77 0.71 0.65 0.57 0.51 0.46 0.41 0.39 0.38 0.37 0.36 0.32 0.29 0.28 0.27 0.28 0.31 0.32 0.32 0.32"}, "peaks_in_eV_(and_Mb)": {"r²SCAN, whole hole": "536.6 (1.02)", "r²SCAN, half a hole": "538.0 (1.18)", "LAK, whole hole": "536.4 (1.00)"}, "edge_eV": {"r²SCAN, whole hole": 532.11, "r²SCAN, half a hole": 532.06, "LAK, whole hole": 532.05}, "mean_energy_eV": {"r²SCAN, whole hole": 538.6, "r²SCAN, half a hole": 538.98, "LAK, whole hole": 538.53}}, "absorption_with_the_defect": {"cross-section_in_Mb_at_every_0.5_eV_from_528_eV": {"r²SCAN, whole hole": "0.00 0.00 0.00 0.00 0.00 0.00 0.02 0.09 0.27 0.53 0.75 0.86 0.88 0.91 0.92 0.87 0.81 0.79 0.79 0.76 0.77 0.77 0.68 0.61 0.59 0.58 0.55 0.54 0.52 0.45 0.39 0.37 0.35 0.32 0.33 0.33 0.32 0.30 0.32 0.35 0.37", "r²SCAN, half a hole": "0.00 0.00 0.00 0.00 0.00 0.02 0.06 0.16 0.31 0.48 0.65 0.77 0.85 0.91 0.96 0.98 0.95 0.92 0.89 0.89 0.97 0.93 0.82 0.80 0.80 0.75 0.72 0.73 0.65 0.57 0.51 0.46 0.41 0.41 0.42 0.40 0.37 0.37 0.38 0.39 0.41", "LAK, whole hole": "0.00 0.00 0.00 0.00 0.00 0.01 0.03 0.14 0.36 0.62 0.78 0.82 0.81 0.84 0.85 0.85 0.81 0.77 0.77 0.73 0.72 0.72 0.66 0.61 0.57 0.53 0.50 0.51 0.50 0.43 0.37 0.36 0.34 0.33 0.33 0.32 0.31 0.30 0.32 0.36 0.37"}, "peaks_in_eV_(and_Mb)": {"r²SCAN, whole hole": "534.8 (0.92), 538.3 (0.78)", "r²SCAN, half a hole": "535.4 (0.98), 538.1 (0.97)", "LAK, whole hole": "535.3 (0.86)"}, "edge_eV": {"r²SCAN, whole hole": 531.95, "r²SCAN, half a hole": 531.82, "LAK, whole hole": 531.78}, "mean_energy_eV": {"r²SCAN, whole hole": 538.53, "r²SCAN, half a hole": 538.82, "LAK, whole hole": 538.47}}, "change_from_the_perfect_film_eV": {"edge": {"r²SCAN, whole hole": -0.17, "r²SCAN, half a hole": -0.24, "LAK, whole hole": -0.27}, "mean energy": {"r²SCAN, whole hole": -0.07, "r²SCAN, half a hole": -0.15, "LAK, whole hole": -0.06}}, "run_times": ["r²SCAN ground state, with core levels and field gradients, in VASP, 2 runs (161 to 162 atoms): 559 to 780 s each on 16 vCPUs (AMD EPYC).", "r²SCAN single point with a core hole, and its absorption at that density, in VASP, 2 runs (161 to 162 atoms): 2,372 to 2,680 s each on 16 vCPUs (AMD EPYC).", "r²SCAN single point with half a core hole, and its absorption at that density, in VASP, 2 runs (161 to 162 atoms): 2,265 to 2,442 s each on 16 vCPUs (AMD EPYC, Intel Xeon).", "LAK single point with a core hole, and its absorption at that density, in VASP, 2 runs (161 to 162 atoms): 2,006 to 2,114 s each on 16 vCPUs (AMD EPYC, Intel Xeon).", "LAK ground state, with core levels and field gradients, in VASP, 2 runs (161 to 162 atoms): 720 to 755 s each on 16 vCPUs (AMD EPYC, Intel Xeon)."]}